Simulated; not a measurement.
{"formula": "Mn4As3", "space_group": "C2/m", "property": "surface energy and work function", "of": {"face": "(2 0 -1)", "terminations": ["half a plane of Mn, with MnAs at 0.85 Å beneath it as cut", "half a plane of Mn, with Mn at 0.80 Å and As at 0.89 Å beneath it as cut"]}, "method": {"name": "r²SCAN on a slab", "program": "dft", "known_error": "In our r²SCAN tests on four faces of Fe and Ni, work functions were 0.25 to 1.0 eV too low, and Fe's mean surface energy matched measurement; other magnets' are untested."}, "notes": ["The slab was started in the crystal's magnetic order, and no other was tried at the face.", "The surface stress is rough: in our test on one face of a metal, it went from 0.8 to 1.9 N/m with the mesh and the thickness.", "The moments are sizes, for each element's outermost atoms, however deep those lie. Each is within a sphere whose radius is about 0.4 of its atom's shortest bond, so a change in that bond at the face changes the value by that alone.", "The cut leaves half of one plane on each side, and a face that ends in a whole plane can have very different values.", "The cut breaks 17.8 Mn–As (2.54 to 2.66 Å) and 5.1 Mn–Mn (3.20 Å) bonds per nm², for the two new faces together.", "The slab's two sides differ, so its energy and stress are their means, and any pair of numbers is in the order of the terminations.", "The slab is bare and stoichiometric. A learned potential (PET-OMat) chose its cut and starting positions, from which r²SCAN relaxed it, with its middle held. A reconstruction may have been missed, and no other thickness was tried.", "The remaining notes are on the crystal's structure and ground state.", "A non-collinear magnetic order, of which none was calculated, may be lower.", "r²SCAN can give a metal moments that are too large, or that the real one lacks, and can choose the wrong order.", "r²SCAN's large moments on Mn made several metals' volumes over 5% too large in our tests."], "caution": "The crystal's structure or ground state is in some doubt; see the notes after the results.", "structure": {"cell": {"a": 13.679, "b": 3.69, "c": 9.554, "beta": 100.82}, "sites": [["Mn", "2a", 0, 0, 0], ["Mn", "2c", 0, 0, 0.5], ["Mn", "4i", 0.2221, 0, 0.1621], ["Mn", "4i", 0.3455, 0, 0.5526], ["Mn", "4i", 0.4343, 0, 0.2703], ["As", "4i", 0.0666, 0, 0.2762], ["As", "4i", 0.1843, 0, 0.6515], ["As", "4i", 0.3628, 0, 0.011]], "relaxed_in": "r²SCAN", "starting_structure": "a calculated one from the Materials Project", "slab": {"atoms": 56, "thickness_A": 12.0, "surface_cell": {"a": 3.69, "b": 21.31, "gamma": 90.0}}}, "values": {"mean_surface_energy_J_per_m2": 0.79, "work_function_eV": [4.14, 4.08], "mean_tensile_surface_stress_averaged_over_directions_N_per_m": 0.8, "outer_atoms_move_out_from_slab_middle_A": [{"Mn": -0.41}, {"Mn": -0.51}], "moment_within_spheres_of_topmost_atoms_μB": [{"Mn": 3.96}, {"Mn": 3.98}], "their_moment_within_spheres_in_the_crystal_μB": [{"Mn": 3.87}, {"Mn": 3.87}]}, "ground_state": {"method": "r²SCAN", "program": "dft", "energy_above_hull_meV_per_atom": 0, "magnetic_order": "antiferromagnetic", "kind_of_order_is_decided_in_this_method": false}, "notes_on_the_results": {"notes": ["Another cut of this face gives 0.79 J/m², as the mean of its two sides.", "The remaining notes are on the crystal's structure and ground state.", "Learned potentials relaxed some other structures of this formula and put them higher, and DFT didn't calculate them, so one may still be lower.", "The magnetic order is undecided, since the lowest states are too close to rank with confidence.", "In its magnetic order, a distortion shifts atoms by up to 0.04 Å, which is averaged out in the structure that is given."]}, "run_times": {"this_property": ["The learned potential PET-OMat, first guess at the structure, which DFT may not use (28 atoms): 12 s on 4 vCPUs (Intel Xeon).", "The learned potential PET-OMat, screening and relaxations of candidate slabs, 3 runs (at most 96 atoms): from 54 s (1 face) to 2.4 min (8 faces) on 16 vCPUs (AMD EPYC), summing to 4.9 min.", "r²SCAN relaxation in a fixed cell, 7 runs (spin-polarised, cell with vacuum): from 14 min (28 atoms, 60 k-points, 5 steps) to 2.0 h (56 atoms, 30 k-points, 5 steps) on 16 vCPUs, summing to 10 h.", "r²SCAN single point, 9 runs (spin-polarised): from 8.3 min (28 atoms, 480 k-points) to 46 min (56 atoms, 64 k-points, cell with vacuum) on 32 vCPUs, summing to 3.4 h.", "r²SCAN single point, 2 runs (spin-polarised, cell with vacuum): 8.9 min (28 atoms, 120 k-points) and 89 min (56 atoms, 45 k-points) on 16 vCPUs.", "Together these used 296 vCPU-hours.", "These runs were for 7 cuts of its faces together."]}}